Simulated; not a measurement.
{"series": "The resistance that guests add to the (21-31) twin boundary of Ru (hcp)", "what_changes": "the guest", "about": "These values are gathered from the members' own records, and the series may have further members that aren't given here. A pair of members is compared in the methods that have both. The methods disagree on it if two put it in opposite orders, each by more than any stated margin, and it's otherwise too close to tell if one is within that margin. Signs are counted likewise. A percentage is null where the mean size is within the margin. Agreement between methods doesn't show that they're right.", "quantities": [{"quantity": "the added specific resistance at 1.07 guests per nm², in fΩ m²", "methods_and_checks": [{"for": ["Ag", "Al", "B", "C", "Cl", "Cu", "F", "H", "Mg", "Mo", "N", "Ni", "O", "P", "S", "Si", "Sn", "Ta", "Ti", "W", "Zn"], "about": "Landauer transmission from plane-wave DFT, in r²SCAN, PBEsol and LAK (the meta-GGA of Lebeda, Aschebrock and Kümmel), across one flat, ordered boundary that r²SCAN relaxed from potentials' proposals. The resistance leaves out the perfect crystals' ballistic one. We found no usable measurement of what a known amount of an impurity adds to a boundary's resistance. On elemental metals' clean boundaries this method missed its lab check, as in earlier studies, since real polycrystals resisted up to several times as much. The guests are an ordered array, relaxed from the lowest site that a dilute search found."}, {"for": ["Co", "Mn"], "about": "The resistance leaves out the perfect crystals' ballistic one. We found no usable measurement of what a known amount of an impurity adds to a boundary's resistance. On elemental metals' clean boundaries this method missed its lab check, as in earlier studies, since real polycrystals resisted up to several times as much. The guests are an ordered array, relaxed from the lowest site that a dilute search found."}], "members": [{"member": "Ag", "note": "The clean boundary has 0.767 fΩ m² in r²SCAN. In r²SCAN and PBEsol and LAK this cell or the clean one lacks the second, refined self-consistent run, so their difference is less sure.", "r²SCAN": 0.042, "PBEsol": 0.041, "LAK": 0.044}, {"member": "Al", "note": "The clean boundary has 0.767 fΩ m² in r²SCAN. In r²SCAN and PBEsol and LAK this cell or the clean one lacks the second, refined self-consistent run, so their difference is less sure.", "r²SCAN": 0.06, "PBEsol": 0.06, "LAK": 0.06}, {"member": "B", "note": "The clean boundary has 0.767 fΩ m² in r²SCAN. In r²SCAN and PBEsol and LAK this cell or the clean one lacks the second, refined self-consistent run, so their difference is less sure.", "r²SCAN": -0.015, "PBEsol": -0.014, "LAK": -0.018}, {"member": "C", "note": "The clean boundary has 0.767 fΩ m² in r²SCAN. In r²SCAN and PBEsol and LAK this cell or the clean one lacks the second, refined self-consistent run, so their difference is less sure.", "r²SCAN": -0.042, "PBEsol": -0.041, "LAK": -0.044}, {"member": "Cl", "note": "The clean boundary has 0.767 fΩ m² in r²SCAN. In r²SCAN and PBEsol and LAK this cell or the clean one lacks the second, refined self-consistent run, so their difference is less sure.", "r²SCAN": 0.049, "PBEsol": 0.05, "LAK": 0.048}, {"member": "Co", "r²SCAN": 0.013, "PBEsol": 0.003, "LDA": 0.002}, {"member": "Cu", "note": "The clean boundary has 0.767 fΩ m² in r²SCAN. In r²SCAN and PBEsol and LAK this cell or the clean one lacks the second, refined self-consistent run, so their difference is less sure.", "r²SCAN": 0.038, "PBEsol": 0.038, "LAK": 0.037}, {"member": "F", "note": "The clean boundary has 0.767 fΩ m² in r²SCAN. In r²SCAN and PBEsol and LAK this cell or the clean one lacks the second, refined self-consistent run, so their difference is less sure.", "r²SCAN": 0.072, "PBEsol": 0.07, "LAK": 0.075}, {"member": "H", "note": "The clean boundary has 0.767 fΩ m² in r²SCAN. In r²SCAN and PBEsol and LAK this cell or the clean one lacks the second, refined self-consistent run, so their difference is less sure.", "r²SCAN": 0.002, "PBEsol": 0.001, "LAK": 0.001}, {"member": "Mg", "note": "The clean boundary has 0.767 fΩ m² in r²SCAN. In r²SCAN and PBEsol and LAK this cell or the clean one lacks the second, refined self-consistent run, so their difference is less sure.", "r²SCAN": 0.063, "PBEsol": 0.063, "LAK": 0.065}, {"member": "Mn", "r²SCAN": 0.036, "PBEsol": 0.018, "LDA": 0.014}, {"member": "Mo", "note": "The clean boundary has 0.767 fΩ m² in r²SCAN. In r²SCAN and PBEsol and LAK this cell or the clean one lacks the second, refined self-consistent run, so their difference is less sure.", "r²SCAN": 0.019, "PBEsol": 0.017, "LAK": 0.02}, {"member": "N", "note": "The clean boundary has 0.767 fΩ m² in r²SCAN. In r²SCAN and PBEsol and LAK this cell or the clean one lacks the second, refined self-consistent run, so their difference is less sure.", "r²SCAN": 0.041, "PBEsol": 0.041, "LAK": 0.043}, {"member": "Ni", "note": "The clean boundary has 0.767 fΩ m² in r²SCAN. In r²SCAN and PBEsol and LAK this cell or the clean one lacks the second, refined self-consistent run, so their difference is less sure.", "r²SCAN": 0.021, "PBEsol": 0.022, "LAK": 0.02}, {"member": "O", "note": "The clean boundary has 0.767 fΩ m² in r²SCAN. In r²SCAN and PBEsol and LAK this cell or the clean one lacks the second, refined self-consistent run, so their difference is less sure.", "r²SCAN": 0.056, "PBEsol": 0.053, "LAK": 0.058}, {"member": "P", "note": "The clean boundary has 0.767 fΩ m² in r²SCAN. In r²SCAN and PBEsol and LAK this cell or the clean one lacks the second, refined self-consistent run, so their difference is less sure.", "r²SCAN": 0.002, "PBEsol": 0.003, "LAK": -0.001}, {"member": "S", "note": "The clean boundary has 0.767 fΩ m² in r²SCAN. In r²SCAN and PBEsol and LAK this cell or the clean one lacks the second, refined self-consistent run, so their difference is less sure.", "r²SCAN": -0.01, "PBEsol": -0.007, "LAK": -0.014}, {"member": "Si", "note": "The clean boundary has 0.767 fΩ m² in r²SCAN. In r²SCAN and PBEsol and LAK this cell or the clean one lacks the second, refined self-consistent run, so their difference is less sure.", "r²SCAN": 0.077, "PBEsol": 0.078, "LAK": 0.075}, {"member": "Sn", "note": "The clean boundary has 0.767 fΩ m² in r²SCAN. In r²SCAN and PBEsol and LAK this cell or the clean one lacks the second, refined self-consistent run, so their difference is less sure.", "r²SCAN": 0.029, "PBEsol": 0.029, "LAK": 0.03}, {"member": "Ta", "note": "The clean boundary has 0.767 fΩ m² in r²SCAN. In r²SCAN and PBEsol and LAK this cell or the clean one lacks the second, refined self-consistent run, so their difference is less sure.", "r²SCAN": 0.034, "PBEsol": 0.031, "LAK": 0.037}, {"member": "Ti", "note": "The clean boundary has 0.767 fΩ m² in r²SCAN. In r²SCAN and PBEsol and LAK this cell or the clean one lacks the second, refined self-consistent run, so their difference is less sure.", "r²SCAN": 0.029, "PBEsol": 0.026, "LAK": 0.03}, {"member": "W", "note": "The clean boundary has 0.767 fΩ m² in r²SCAN. In r²SCAN and PBEsol and LAK this cell or the clean one lacks the second, refined self-consistent run, so their difference is less sure.", "r²SCAN": 0.024, "PBEsol": 0.022, "LAK": 0.026}, {"member": "Zn", "note": "The clean boundary has 0.767 fΩ m² in r²SCAN. In r²SCAN and PBEsol and LAK this cell or the clean one lacks the second, refined self-consistent run, so their difference is less sure.", "r²SCAN": 0.049, "PBEsol": 0.049, "LAK": 0.05}], "agreement": {"margin": 0.023, "PBEsol against r²SCAN": {"on_each_member's_sign": {"agree": 14, "disagree": 0, "too_close_to_tell": 9}, "on_each_pair's_order": {"agree": 139, "disagree": 0, "too_close_to_tell": 114}, "mean_difference": -0.00157, "mean_absolute_difference_as_percent_of_the_mean_size": 6.6, "mean_absolute_difference_in_changes_between_members_as_percent_of_their_mean_size": 11.5}, "LAK against r²SCAN": {"on_each_member's_sign": {"agree": 15, "disagree": 0, "too_close_to_tell": 6}, "on_each_pair's_order": {"agree": 120, "disagree": 0, "too_close_to_tell": 90}, "mean_difference": 9.52e-05, "mean_absolute_difference_as_percent_of_the_mean_size": 4.9, "mean_absolute_difference_in_changes_between_members_as_percent_of_their_mean_size": 7.0}, "LDA against r²SCAN": {"on_each_member's_sign": {"agree": 0, "disagree": 0, "too_close_to_tell": 2}, "on_each_pair's_order": {"agree": 0, "disagree": 0, "too_close_to_tell": 1}, "mean_difference": -0.0165, "mean_absolute_difference_as_percent_of_the_mean_size": 67.3, "mean_absolute_difference_in_changes_between_members_as_percent_of_their_mean_size": null}}}, {"quantity": "the added specific resistance at 3.21 guests per nm², in fΩ m²", "methods_and_checks": [{"for": ["Ag", "Al", "B", "C", "Cl", "Cu", "F", "H", "Mg", "Mo", "N", "Ni", "O", "P", "S", "Si", "Sn", "Ta", "Ti", "W", "Zn"], "about": "Landauer transmission from plane-wave DFT, in r²SCAN, PBEsol and LAK (the meta-GGA of Lebeda, Aschebrock and Kümmel), across one flat, ordered boundary that r²SCAN relaxed from potentials' proposals. The resistance leaves out the perfect crystals' ballistic one. We found no usable measurement of what a known amount of an impurity adds to a boundary's resistance. On elemental metals' clean boundaries this method missed its lab check, as in earlier studies, since real polycrystals resisted up to several times as much. The guests are an ordered array, relaxed from the lowest site that a dilute search found."}, {"for": ["Co", "Mn"], "about": "The resistance leaves out the perfect crystals' ballistic one. We found no usable measurement of what a known amount of an impurity adds to a boundary's resistance. On elemental metals' clean boundaries this method missed its lab check, as in earlier studies, since real polycrystals resisted up to several times as much. The guests are an ordered array, relaxed from the lowest site that a dilute search found."}], "members": [{"member": "Ag", "note": "The clean boundary has 0.767 fΩ m² in r²SCAN. In r²SCAN and PBEsol and LAK this cell or the clean one lacks the second, refined self-consistent run, so their difference is less sure.", "r²SCAN": 0.078, "PBEsol": 0.071, "LAK": 0.088}, {"member": "Al", "note": "The clean boundary has 0.767 fΩ m² in r²SCAN. In r²SCAN and PBEsol and LAK this cell or the clean one lacks the second, refined self-consistent run, so their difference is less sure.", "r²SCAN": 0.183, "PBEsol": 0.177, "LAK": 0.189}, {"member": "B", "note": "The clean boundary has 0.767 fΩ m² in r²SCAN. In r²SCAN and PBEsol and LAK this cell or the clean one lacks the second, refined self-consistent run, so their difference is less sure.", "r²SCAN": -0.025, "PBEsol": -0.022, "LAK": -0.029}, {"member": "C", "note": "The clean boundary has 0.767 fΩ m² in r²SCAN. In r²SCAN and PBEsol and LAK this cell or the clean one lacks the second, refined self-consistent run, so their difference is less sure.", "r²SCAN": -0.055, "PBEsol": -0.051, "LAK": -0.062}, {"member": "Cl", "note": "The clean boundary has 0.767 fΩ m² in r²SCAN. In r²SCAN and PBEsol and LAK this cell or the clean one lacks the second, refined self-consistent run, so their difference is less sure.", "r²SCAN": 0.187, "PBEsol": 0.176, "LAK": 0.197}, {"member": "Co", "r²SCAN": 0.023, "PBEsol": -0.001, "LDA": -0.001}, {"member": "Cu", "note": "The clean boundary has 0.767 fΩ m² in r²SCAN. In r²SCAN and PBEsol and LAK this cell or the clean one lacks the second, refined self-consistent run, so their difference is less sure.", "r²SCAN": 0.067, "PBEsol": 0.064, "LAK": 0.069}, {"member": "F", "note": "The clean boundary has 0.767 fΩ m² in r²SCAN. From its start at the searched site the grains slid by 0.4 Å, and neighbours' distances changed by up to 0.4 Å. So the boundary has changed its form, and the added resistance includes that. In r²SCAN and PBEsol and LAK this cell or the clean one lacks the second, refined self-consistent run, so their difference is less sure.", "r²SCAN": 0.132, "PBEsol": 0.125, "LAK": 0.136}, {"member": "H", "note": "The clean boundary has 0.767 fΩ m² in r²SCAN. In r²SCAN and PBEsol and LAK this cell or the clean one lacks the second, refined self-consistent run, so their difference is less sure.", "r²SCAN": 0.004, "PBEsol": 0.006, "LAK": 0.004}, {"member": "Mg", "note": "The clean boundary has 0.767 fΩ m² in r²SCAN. From its start at the searched site the grains slid by 0.4 Å, and neighbours' distances changed by up to 0.3 Å. So the boundary has changed its form, and the added resistance includes that. In r²SCAN and PBEsol and LAK this cell or the clean one lacks the second, refined self-consistent run, so their difference is less sure.", "r²SCAN": 0.199, "PBEsol": 0.193, "LAK": 0.209}, {"member": "Mn", "r²SCAN": 0.095, "PBEsol": 0.049, "LDA": 0.039}, {"member": "Mo", "note": "The clean boundary has 0.767 fΩ m² in r²SCAN. In r²SCAN and PBEsol and LAK this cell or the clean one lacks the second, refined self-consistent run, so their difference is less sure.", "r²SCAN": 0.066, "PBEsol": 0.061, "LAK": 0.07}, {"member": "N", "note": "The clean boundary has 0.767 fΩ m² in r²SCAN. In r²SCAN and PBEsol and LAK this cell or the clean one lacks the second, refined self-consistent run, so their difference is less sure.", "r²SCAN": 0.171, "PBEsol": 0.174, "LAK": 0.173}, {"member": "Ni", "note": "The clean boundary has 0.767 fΩ m² in r²SCAN. In r²SCAN and PBEsol and LAK this cell or the clean one lacks the second, refined self-consistent run, so their difference is less sure.", "r²SCAN": 0.039, "PBEsol": 0.038, "LAK": 0.039}, {"member": "O", "note": "The clean boundary has 0.767 fΩ m² in r²SCAN. In r²SCAN and PBEsol and LAK this cell or the clean one lacks the second, refined self-consistent run, so their difference is less sure.", "r²SCAN": 0.202, "PBEsol": 0.197, "LAK": 0.211}, {"member": "P", "note": "The clean boundary has 0.767 fΩ m² in r²SCAN. In r²SCAN and PBEsol and LAK this cell or the clean one lacks the second, refined self-consistent run, so their difference is less sure.", "r²SCAN": -0.028, "PBEsol": -0.026, "LAK": -0.033}, {"member": "S", "note": "The clean boundary has 0.767 fΩ m² in r²SCAN. In r²SCAN and PBEsol and LAK this cell or the clean one lacks the second, refined self-consistent run, so their difference is less sure.", "r²SCAN": -0.005, "PBEsol": -0.002, "LAK": -0.012}, {"member": "Si", "note": "The clean boundary has 0.767 fΩ m² in r²SCAN. From its start at the searched site the grains slid by 0.4 Å, and neighbours' distances changed by up to 0.4 Å. So the boundary has changed its form, and the added resistance includes that. In r²SCAN and PBEsol and LAK this cell or the clean one lacks the second, refined self-consistent run, so their difference is less sure.", "r²SCAN": 0.217, "PBEsol": 0.217, "LAK": 0.215}, {"member": "Sn", "note": "The clean boundary has 0.767 fΩ m² in r²SCAN. In r²SCAN and PBEsol and LAK this cell or the clean one lacks the second, refined self-consistent run, so their difference is less sure.", "r²SCAN": 0.131, "PBEsol": 0.121, "LAK": 0.144}, {"member": "Ta", "note": "The clean boundary has 0.767 fΩ m² in r²SCAN. In r²SCAN and PBEsol and LAK this cell or the clean one lacks the second, refined self-consistent run, so their difference is less sure.", "r²SCAN": 0.12, "PBEsol": 0.111, "LAK": 0.13}, {"member": "Ti", "note": "The clean boundary has 0.767 fΩ m² in r²SCAN. In r²SCAN and PBEsol and LAK this cell or the clean one lacks the second, refined self-consistent run, so their difference is less sure.", "r²SCAN": 0.109, "PBEsol": 0.104, "LAK": 0.115}, {"member": "W", "note": "The clean boundary has 0.767 fΩ m² in r²SCAN. In r²SCAN and PBEsol and LAK this cell or the clean one lacks the second, refined self-consistent run, so their difference is less sure.", "r²SCAN": 0.079, "PBEsol": 0.072, "LAK": 0.087}, {"member": "Zn", "note": "The clean boundary has 0.767 fΩ m² in r²SCAN. In r²SCAN and PBEsol and LAK this cell or the clean one lacks the second, refined self-consistent run, so their difference is less sure.", "r²SCAN": 0.117, "PBEsol": 0.111, "LAK": 0.128}], "agreement": {"margin": 0.023, "PBEsol against r²SCAN": {"on_each_member's_sign": {"agree": 19, "disagree": 0, "too_close_to_tell": 4}, "on_each_pair's_order": {"agree": 209, "disagree": 0, "too_close_to_tell": 44}, "mean_difference": -0.00613, "mean_absolute_difference_as_percent_of_the_mean_size": 7.5, "mean_absolute_difference_in_changes_between_members_as_percent_of_their_mean_size": 10.5}, "LAK against r²SCAN": {"on_each_member's_sign": {"agree": 19, "disagree": 0, "too_close_to_tell": 2}, "on_each_pair's_order": {"agree": 179, "disagree": 0, "too_close_to_tell": 31}, "mean_difference": 0.00381, "mean_absolute_difference_as_percent_of_the_mean_size": 5.9, "mean_absolute_difference_in_changes_between_members_as_percent_of_their_mean_size": 7.5}, "LDA against r²SCAN": {"on_each_member's_sign": {"agree": 1, "disagree": 0, "too_close_to_tell": 1}, "on_each_pair's_order": {"agree": 1, "disagree": 0}, "mean_difference": -0.04, "mean_absolute_difference_as_percent_of_the_mean_size": 67.8, "mean_absolute_difference_in_changes_between_members_as_percent_of_their_mean_size": 44.4}}}]}